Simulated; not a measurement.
{"formula": "La2IrPd3Ge4", "space_group": "P-4m2", "property": "Mössbauer parameters", "of": {"nucleus": "193Ir"}, "method": {"name": "r²SCAN", "program": "dft", "known_error": "These runs use's own PAW data, which differ from the ground state's."}, "notes": ["Spin–orbit coupling is left out, which can move the gradients at and beside Ir. In our tests it moved some heavy elements' by next to nothing, and Bi's in Bi₂Se₃ by over half."], "caution": "The crystal's structure or ground state is in some doubt; see the notes after the results.", "values": {"sites": {"Ir": {"isomer_shift_mm_per_s": -0.13, "quadrupole_splitting_mm_per_s": -1.36, "Vzz_1e21_V_per_m2": -8.82, "asymmetry": 0, "Vzz_axis": "along c"}}}, "structure": {"cell": {"a": 4.336, "c": 10.239}, "sites": [["La", "2g", 0, 0.5, 0.2541], ["Ir", "1a", 0, 0, 0], ["Pd", "1b", 0.5, 0.5, 0], ["Pd", "2g", 0, 0.5, 0.6287], ["Ge", "1c", 0.5, 0.5, 0.5], ["Ge", "1d", 0, 0, 0.5], ["Ge", "2g", 0, 0.5, 0.8743]], "relaxed_in": "r²SCAN", "starting_structure": "a calculated one from the Alexandria database"}, "ground_state": {"method": "r²SCAN", "program": "dft", "energy_above_hull_meV_per_atom": 28, "magnetic_order": "none"}, "notes_on_the_results": {"notes": ["The parameters are for atoms at rest. Velocities are for the γ ray of 73 keV. The splitting has the sign of eQVzz, for the ground level's tabulated quadrupole moment Q of +751 mb (Stone, IAEA, INDC(NDS)-0833, 2021).", "By Löwdin's projections in the DFT code, Ir's d orbitals hold 8.08 electrons, and dxy + dx²−y² − (dxz + dyz)/2 − dz² is −0.16, with z along the axis of Vzz. These counts move charge from anions to cations, so they compare only between sites with like neighbours, and to about 0.03 electron. A positive imbalance makes Vzz more positive, but uneven p orbitals, which aren't counted, often outweigh it.", "The isomer shift is against Ir metal, from the density at the nucleus by a straight line that is fitted to the measured shifts of 7 sites. So few sites make the known error itself unsure, and five of them are complex ions, which we calculated in salts of our own choice.", "The remaining notes are on the crystal's structure and ground state.", "Another structure of this formula, one from the Materials Project in space group P4mm, lies 24 meV per atom below the crystal."]}, "run_times": {"this_property": ["r²SCAN single point with electric field gradients (10 atoms, 2,048 k-points): 5.5 min on 4 vCPUs (Intel Xeon).", "r²SCAN single point with electric field gradients on a coarser k-mesh as a check (10 atoms, 968 k-points): 2.4 min on 4 vCPUs (Intel Xeon).", "r²SCAN single point (10 atoms, 486 k-points): 38 s on 4 vCPUs (AMD EPYC).", "Together these used 34 vCPU-minutes."]}}